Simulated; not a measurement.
{"formula": "Ba2Zn(P3O9)2(O2)5", "space_group": "C2/c", "property": "magnetic ordering temperature, exchange couplings and magnons", "method": {"name": "r²SCAN linear response, with a classical Monte Carlo", "program": "The DFT code and UppASD 6.0.2", "known_error": "Our tests had too few crystals with such spins to give its error."}, "notes": ["These values belong to the calculated collinear order, which may well not be the real one, and another order would have others.", "The spins are turned slightly, with all the electrons free to relax, and the energy is mapped on E = −Σ J e·e over pairs of unit vectors, so a positive J favours parallel spins.", "The response is on a k-mesh of 16 points, with 752 empty bands and a smearing of 0.05 eV.", "The Curie–Weiss temperature is much rougher than an ordering temperature, and can have the wrong sign where couplings compete.", "An element's sites are numbered as they come in the structure.", "The remaining notes are on the crystal's structure and ground state.", "Where the moments lie on non-metals, the gap in r²SCAN can be far narrower than a hybrid functional's.", "r²SCAN can choose the wrong magnetic order, or give one to a crystal that really has none."], "caution": "Some of these results are doubtful; see the notes after them.", "values": {"curie_temperature_K": null}, "structure": {"cell": {"a": 26.755, "b": 7.441, "c": 13.56, "beta": 102.61}, "sites": [["Ba", "8f", 0.2103, 0.1573, 0.2702], ["Zn", "4e", 0, 0.4099, 0.25], ["P", "8f", 0.1096, 0.4175, 0.374], ["P", "8f", 0.1703, 0.3631, 0.0419], ["P", "8f", 0.1842, 0.3405, 0.8353], ["O", "8f", 0.0382, 0.1774, 0.1658], ["O", "8f", 0.0291, 0.1607, 0.0753], ["O", "8f", 0.0515, 0.439, 0.3582], ["O", "8f", 0.064, 0.2609, 0.613], ["O", "8f", 0.0459, 0.4087, 0.6153], ["O", "8f", 0.1316, 0.4788, 0.4866], ["O", "8f", 0.1269, 0.4264, 0.8076], ["O", "8f", 0.1283, 0.2399, 0.3508], ["O", "8f", 0.1418, 0.2352, 0.0929], ["O", "8f", 0.1844, 0.2636, 0.9455], ["O", "8f", 0.1863, 0.1908, 0.7644], ["O", "8f", 0.2164, 0.449, 0.1053], ["O", "8f", 0.2223, 0.489, 0.8402], ["O", "8f", 0.2287, 0.2203, 0.4965]], "relaxed_in": "r²SCAN", "starting_structure": "a calculated one from the Alexandria database"}, "ground_state": {"method": "r²SCAN", "program": "dft", "energy_above_hull_meV_per_atom": 89, "magnetic_order": "ferromagnetic"}, "notes_on_the_results": {"notes": ["None of the figures below is given as a value, since its spins lie on molecules or small clusters, whose atoms turn together, and the model takes each atom for a spin of its own.", "In this calculation it is an insulator. Its spins are O1 0.87, O2 1.12, O4 1.06, O5 0.94 and O14 1.00 μB, as the DFT code shares out the whole cell's spin among its atoms, which gives them much of what they induce around them.", "The chief couplings in meV, each with the first atom's number of such neighbours: O1–O2 +982.8 (1 at 1.20 Å); O4–O5 +1019.4 (1 at 1.20 Å); O14–O14 +1002.8 (1 at 1.21 Å); O1–O5 −0.43 (1 at 3.17 Å); O2–O4 +0.06 (1 at 3.24 Å); O2–O5 −0.16 (1 at 3.26 Å), −0.38 (1 at 4.28 Å); O2–O2 −0.6 (1 at 5.30 Å); O5–O14 −0.06 (1 at 6.60 Å).", "All of one atom's couplings add up to: O1 +981, O2 +980, O4 +1020, O5 +1020, O14 +1000 meV. The model fades them out between 7 and 14 Å, and each sum is of the faded ones, though the chief couplings are given whole.", "Cooled in UppASD, the model ends in a spiral or canted state, 0.89 meV per spin below this order. That gain is 0.2% of the cooled state's energy. In that state the O1–O4 pairs at 4.32 Å that are parallel in this order have a mean cosine of −0.04, and the O2–O4 pairs at 4.41 Å that are parallel in this order have a mean cosine of −0.04.", "In a classical Monte Carlo (UppASD) it is disordered even at a twenty-fifth of the 3940 K of mean field, so no ordering temperature or magnons are given. Its couplings of over a twentieth of the strongest join the spins only into small groups. The Curie–Weiss temperature is +3810 K for these classical spins.", "With the same couplings, quantum spins that all had one S would have mean-field and Curie–Weiss temperatures (S + 1)/S times as large as these classical ones. But the model's moments differ in size, and if the real spins do too, no such factor holds.", "The remaining notes are on the crystal's structure and ground state.", "The crystal's relaxation moved far from the starting structure."]}, "run_times": {"this_property": ["r²SCAN single point (74 atoms, 12 k-points, spin-polarised, light settings): 38 s on 16 vCPUs (Intel Xeon).", "r²SCAN single point with exchange couplings (74 atoms, 16 k-points, spin-polarised): 51 min on 32 vCPUs (Intel Xeon).", "UppASD, classical Heisenberg Monte Carlo temperature scan with the model's ground state (20 spins and 1,750 couplings per cell, supercells of some thousands of spins): 24 s on 16 vCPUs (AMD EPYC).", "Together these used 27 vCPU-hours."]}}